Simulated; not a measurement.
{"fragment": "Cu(hfac)(vtms)", "formula": "CuSiC10H13O2F6", "covered_by": "CH3CH(CH2)CH3*, 3 in the cell, or 1.6 a nm²", "abbreviations": {"CH3CH(CH2)CH3": "isobutyl, C4H9", "vtms": "vinyltrimethylsilane, SiC5H12", "hfac": "hexafluoroacetylacetonate, C5HO2F6"}, "face": "θ-CuAl₂(001)", "about": "Part of a network of reactions for the thermal atomic layer deposition of CuAl2 on itself. The slab was cut from the crystal at rev-vdW-DF2's lattice (a = 6.044, c = 4.870 Å), and is 7.1 Å thick, with its lowest 55% of atoms held and Al outermost. In rev-vdW-DF2 it had the lowest surface energy of 29 endings of 9 low-index faces that aren't polar, each in its smallest cell, at chemical potentials midway between those of the film's equilibria with its two neighbouring solids. In rev-vdW-DF2's tests of this slab with Cl, CO and an adatom, a finer k-mesh than the energies' moved an energy of adsorption by up to 0.07 eV (5.8%), a wider cell (where the site was the same) by 0.02 eV (1.8%), and more held layers by 0.10 eV (8.0%), where the percentages are of those energies' mean size. The film is taken to be this form of the crystal, though it may grow in another, or be amorphous.", "method": "Plane-wave PAW DFT in our DFT code. rev-vdW-DF2 made the structures and vibrations, from starts that learned potentials proposed, and r²SCAN+rVV10, optB88-vdW and RPBE are single points on those structures. optB88-vdW is close kin to rev-vdW-DF2, so their agreement shows little. RPBE has no dispersion, so it binds large fragments too weakly, to the slab and to each other. A star marks what is adsorbed. Energies are electronic, with no zero-point energy unless they say so. PET-MAD ran with D3 dispersion. The slab is Al80Cu30, with its lowest 60 atoms held, in a cell of 1.83 nm² by 27.5 Å, with a dipole correction. Its k-mesh is 2×2 shifted for structures and 3×3 for energies, which are extrapolated from a Gaussian smearing of 0.2 eV. Each energy had a search for lower electronic states. rev-vdW-DF2's also tested for a magnet, and the other methods have spin only where it found one. In a bond or a structure the slab's atoms are marked (s) and the layer's (l), and z is from the slab's highest atom under the layer alone. Atoms count as bonded within 1.22 times the sum of their covalent radii plus 0.1 Å, and hollows of different stacking aren't told apart. Wavenumbers are with the slab held still, so by the reduced mass the stretch of a bond to one of its atoms is too low, by up to about half where that atom is much the lighter. The layer is held still too, so the stretch of a heavy atom's bond to one of its light atoms can be several times too low. The layer's copies are spectators, and whatever the equation names is added to them. Every structure has that same count, which stay whole on the slab but are arranged anew, and its energy is taken against the layer alone, as its own search arranged it, which needn't be the lowest way. What is added can squeeze the spectators into the rest of a small cell, which can cost more than on a wide face at this coverage. Only a metal atom that is added, bare or in a complex, may bond to spectators, and not if one of its ligands is their like. Any other bond to one counts as another species, and so as another step. Whether such a layer would form, or last at a process's temperature, isn't tested here.", "the_layer_alone_in_rev-vdW-DF2": {"copies_by_their_bonds": {"C to 1 Al": 3}}, "known_errors": ["Against 9 binding energies of H, O and small molecules on Ru, Rh and Ir, derived from measurements, the mean absolute error was 0.33 eV (29% of the mean size) in rev-vdW-DF2, 0.49 (43%) in r²SCAN+rVV10, 0.33 (29%) in optB88-vdW and 0.29 (25%) in RPBE. In rev-vdW-DF2, all of them were too strong. RPBE's error is mostly that of NH₃ and two alkanes, which it binds too weakly or not at all. In rev-vdW-DF2, 7 differences between them of over 0.2 eV (0.61 on average) were 25% off, and 100% had the right sign. So rev-vdW-DF2 missed our pass mark (0.2 eV and 25%, with differences under 50% off and 85% right in sign). Trends between faces are barely tested. No measured case had a halogen, a precursor or a large ligand, or was on Mo or a compound.", "In all 26 whole reactions that were checked against tabulated enthalpies (of metal halides, carbonyls and RuO₄), all four methods put the way from the gaseous precursor to the film too far uphill, by a mean 1.6 to 1.9 eV a molecule (47% to 57% of the mean size). Their spread doesn't show this error, and how it's shared among the steps is unknown.", "That check is of clean faces. Among spectators only two values were checked, water's binding among O on Ru and CO's barrier to burning among O on Rh (with 0.44 of a layer, against the measured 0.5), and the mean absolute error was 0.18 eV (20% of the mean size) in rev-vdW-DF2, 0.33 (37%) in r²SCAN+rVV10, 0.18 (21%) in optB88-vdW and 0.27 (30%) in RPBE. These are too few for a pass.", "A lower arrangement may exist. A fragment that is no step's reactant has seldom had such a start.", "Of 161 random states and tops on covered faces, a search twice as long from another seed found one lower by over 0.1 eV for 29 (18%), by 1.12 eV at most, and only a higher one for 25. It found one for 1 of the 2 that had none.", "In 14 random cases with no spin in the narrower cells, VASP's r²SCAN+rVV10 gave the saddles' heights over their two ends within 0.008 eV of this program's on average (1.0% of their mean size), and 0.04 eV at worst."], "search": "The learned potential PET-MAD relaxed 112 starts, and then 96 changes to the lowest. The starts brought the free molecule down onto the layer or into a hole in it, or took its poses from the clean face, so a lower form may lie behind a barrier. Some were set aside, as it broke up (3 starts). Another learned potential relaxed the lowest again. DFT relaxed 4 of the proposed structures.", "reaction": "Cu(hfac)(vtms)(g) → Cu(hfac)(vtms)*", "its_energy_eV": {"covered": {"rev-vdW-DF2": -3.61, "r²SCAN+rVV10": -3.75, "optB88-vdW": -4.09, "RPBE": -1.03, "range": "3.06 eV, 98% of their mean size (0.48 eV without RPBE)", "signs": "agree"}}, "entrance": "PET-MAD pressed the molecule through the layer onto the slab and lifted it off in several ways, and DFT relaxed only the highest point of the lowest one or two, with the height of its centre held and springs that keep its bonds from stretching far, which can raise it. A point whose layer then moved by over 0.8 Å is passed over, so the easiest way in may be lower. It lay 6.5 Å from the slab, and at -0.12 eV against the free molecule in rev-vdW-DF2. So no clear barrier over the gas was seen, but the potential may hide one further in. The layer moved by up to 0.7 Å in that relaxation, so a point further in may lie higher.", "in_rev-vdW-DF2": {"bonded": "Cu to 2 Al; O to 1 Al (×2); C to 1 Al", "bonds_to_the_slab_Å": {"Cu1–Al(s)": [2.43, 2.56], "O20–Al(s)": [1.85], "C24–Al(s)": [2.18], "O25–Al(s)": [1.8]}, "own_bonds_Å": {"Cu1–C2": 2.06, "Cu1–C5": 2.1, "C2–C5": 1.39, "C5–Si7": 1.89, "Si7–C8": 1.88, "Si7–C12": 1.88, "Si7–C16": 1.88, "Cu1–O20": 2.08, "O20–C21": 1.37, "C21–C22": 1.36, "C22–C24": 1.48, "C24–O25": 1.42, "C24–C26": 1.53, "C26–F27": 1.36, "C26–F28": 1.37, "C26–F29": 1.36, "C21–C30": 1.51, "C30–F31": 1.35, "C30–F32": 1.37, "C30–F33": 1.37}, "bader_charge_e": -2.51, "bader_charges_e": {"Cu1": -0.04, "C2": -0.12, "C5": -0.75, "Si7": 2.79, "C8": -0.7, "C12": -0.72, "C16": -0.71, "O20": -1.32, "C21": 0.52, "C22": -0.03, "C24": 0.08, "O25": -1.3, "C26": 1.68, "F27": -0.66, "F28": -0.62, "F29": -0.64, "C30": 1.69, "F31": -0.64, "F32": -0.62, "F33": -0.65}, "work_function_eV": {"the_layer_alone": 4.07, "with_it": 4.26}, "to_the_nearest_spectators_Å": ["H9–H(l) 2.37", "F31–H(l) 2.63", "F33–H(l) 2.70"], "structure_Å": "Cu1 0.00 0.00 1.58; C2 -0.36 -1.51 2.94; H3 0.19 -2.40 2.62; H4 -1.45 -1.59 2.92; C5 0.29 -0.48 3.60; H6 -0.35 0.28 4.08; Si7 2.13 -0.52 4.04; C8 2.73 -2.30 3.82; H9 3.79 -2.38 4.10; H10 2.64 -2.63 2.77; H11 2.15 -3.00 4.45; C12 3.16 0.61 2.94; H13 4.22 0.52 3.20; H14 2.86 1.66 3.03; H15 3.04 0.32 1.88; C16 2.29 0.02 5.83; H17 1.91 1.05 5.96; H18 3.35 0.01 6.14; H19 1.72 -0.63 6.50; O20 0.30 2.05 1.54; C21 -0.54 2.87 2.25; C22 -1.89 2.83 2.31; H23 -2.35 3.59 2.94; C24 -2.83 1.85 1.72; O25 -2.25 0.61 1.38; C26 -3.92 1.58 2.76; F27 -4.85 0.67 2.32; F28 -3.43 1.06 3.92; F29 -4.60 2.71 3.09; C30 0.23 3.79 3.17; F31 -0.57 4.65 3.85; F32 0.93 3.07 4.10; F33 1.16 4.55 2.51; Al(s) -1.74 0.14 -0.29; Al(s) 0.89 -0.78 -0.55; Al(s) 0.65 2.34 -0.26; Al(s) -3.69 2.49 -0.18; H(l) 5.26 -2.47 2.25; H(l) -0.01 7.18 3.40; H(l) 3.26 5.98 3.40"}, "notes": ["So that value says nothing of the layer's effect, and isn't given."], "run_times": ["a search for a fragment's layers with the learned potential PET-MAD (266 atoms): 10,090 s on 16 vCPUs (AMD EPYC).", "anneals by molecular dynamics, and relaxations with a learned potential, and not DFT (149 atoms): 92 s on one shared H100.", "relaxations with a learned potential, and not DFT, 2 runs (149 to 182 atoms): 2 to 3 s each on one shared H100.", "rev-vdW-DF2 relaxation of a slab in our DFT code, 9 runs (149 to 182 atoms): 176 to 1,770 s each on 16 vCPUs (AMD EPYC, Intel Xeon).", "rev-vdW-DF2 single point on a slab in our DFT code, with a search for lower electronic states, 3 runs (149 atoms): 69 to 293 s each on 16 vCPUs (AMD EPYC, Intel Xeon).", "a search for a fragment's poses with the learned potential PET-MAD (143 atoms): 3,573 s on 16 vCPUs (AMD EPYC).", "a search for a fragment's poses among spectators with the learned potential PET-MAD (182 atoms): 3,762 s on 16 vCPUs (AMD EPYC).", "r²SCAN+rVV10 single point on a slab in our DFT code, with a search for lower electronic states, 4 runs (149 to 182 atoms): 313 to 625 s each on 16 vCPUs (AMD EPYC, Intel Xeon).", "optB88-vdW single point on a slab in our DFT code, with a search for lower electronic states, 4 runs (149 to 182 atoms): 80 to 186 s each on 16 vCPUs (AMD EPYC, Intel Xeon).", "RPBE single point on a slab in our DFT code, with a search for lower electronic states, 4 runs (149 to 182 atoms): 84 to 265 s each on 16 vCPUs (AMD EPYC, Intel Xeon).", "a run of our DFT code that needed more memory, 3 runs (149 to 182 atoms): 207 to 1,240 s each on 16 vCPUs (AMD EPYC, Intel Xeon).", "rev-vdW-DF2 single point on a slab in our DFT code, with a search for lower electronic states, 3 runs (149 to 182 atoms): 189 to 423 s each on 32 vCPUs (AMD EPYC, Intel Xeon).", "rev-vdW-DF2 force constants of an adsorbate by finite differences in our DFT code, 6 runs (182 atoms): 959 to 3,582 s each on 16 vCPUs (AMD EPYC, Intel Xeon).", "rev-vdW-DF2 relaxation with a molecule's height held in our DFT code, with the learned potential PET-MAD choosing the steps, 2 runs (182 atoms): 406 to 768 s each on 16 vCPUs (AMD EPYC, Intel Xeon)."]}